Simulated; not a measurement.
{"material": "I4/mcm CuAl₂(101) on Cmcm SrSn(001)", "family": "joints between two conductors", "design": {"substrate": "SrSn", "film": "CuAl2", "fit": 1}, "method": "One abrupt interface between two stoichiometric slabs in vacuum, at 0 K, with the film strained to the substrate. Indices are on the axes of each space group's standard setting. Each crystal was relaxed beforehand in r²SCAN+rVV10 in VASP. The learned potential PET-MAD ranked its faces and endings, and with D3 chose the arrangement, and but for magnetic metals and some other magnets set the film's thinning and inner displacements and each slab's far face, which DFT holds as they are. r²SCAN+rVV10 in our DFT code (PAW, 480 eV, dipole correction) relaxed up to 6 Å on each side of the interface, and the same atoms of each slab alone, for up to three pairs of endings. The values are those of the pair with the highest work of separation less the cost of its two cuts, which is the potential's less what the bare slabs gain in DFT.", "check_against_measurements": {"summary": "The works were compared with published values for 30 pairs. The 6 pairs of solid elements, whose values rest on estimated surface energies, were 0.27 J/m² off (root mean square), but the 24 of a metal on a carbide, nitride or boride, mostly measured as liquid drops and then raised by 28% (the median by which the solid metals' calculated surface energies exceed their liquids' measured surface tensions), were 1.3 J/m² too high on average, and their differences hardly beat predicting none (1.15 against 1.26 J/m²). The work functions of 41 faces, nearly all of elements, were 0.31 eV off, and 0.11 eV too low on average. Works between other compounds, and the distance, are unchecked. About a fifth of the library was added after this comparison: most of its magnets, ordered alloys and semimetals, every crystal of over 24 atoms, and those with Pr, Nd or a noble gas.", "properties": {"work of separation": {"bar": "missed, with an error in a change of 1.18 J/m², against a bar of 0.45 and 1.44 for predicting no change", "least_change_taken_as_resolved": "1.45 J/m²"}, "contact potential": {"bar": "missed, with an error in a change of 0.41 eV, against a bar of 0.30 and 0.82 for predicting no change", "least_change_taken_as_resolved": "0.45 eV"}}}, "warnings": ["Nothing tests how far the two crystals would react in time, or whether this interface could be grown. Other faces, endings or oxygen contents can give very different values."], "caution": "Some of these results are doubtful; see the notes after them.", "substrate": {"formula": "SrSn", "space_group": "Cmcm", "lattice_lengths_A": [5.071, 12.067, 4.5], "face": "(001)", "cells_in_the_ending": 1, "outer_planes_before_relaxing": "SrSn, SrSn at 2.2 Å", "on_the_relaxed_bare_face": "each element's outermost atom lies at a depth of 0.0 Å for Sr and 0.1 Å for Sn", "bare_work_function_eV": 3.44}, "film": {"formula": "CuAl2", "space_group": "I4/mcm", "lattice_lengths_A": [5.99, 5.99, 4.791], "face": "(101)", "cells_in_the_ending": 1, "outer_planes_before_relaxing": "Al, Cu at 0.3 Å, Al at 0.7 Å, Al at 1.9 Å", "on_the_relaxed_bare_face": "each element's outermost atom lies at a depth of 0.0 Å for Al and 0.3 Å for Cu", "note": "The lattice lengths are the unstrained crystal's, and the bare levels the strained film's.", "bare_work_function_eV": 4.69}, "fit": "4 cells of CuAl₂(101) on 3 of SrSn(001), with [11-1] along [310], in 91.8 Å² and 120 atoms; the film is strained by +0.7% and −0.8% in the plane and +0.3% along its normal", "values": {"work_of_separation_J_per_m2": 1.51, "shortest_distance_across_A": 2.58, "contact_potential_eV": 1.25}, "standard_errors": {}, "definitions": {"work_of_separation_J_per_m2": "The energy to part the interface into two relaxed slabs, with the film still strained.", "shortest_distance_across_A": "The shortest distance between an atom of the substrate and one of the film.", "contact_potential_eV": "The film's work function less the substrate's, on the bare faces that join."}, "search": ["the learned potential PET-MAD, with D3's dispersion, relaxed 32 placings, and has a work of separation of 1.60 J/m² for this one", "SrSn ends, before relaxing and in one cell of its face, in SrSn, SrSn at 2.2 Å", "CuAl₂ ends, before relaxing and in one cell of its face, in Al, Cu at 0.3 Å, Al at 0.7 Å, Al at 1.9 Å"], "other_endings": [], "bonding": "shortest distance across 2.58 Å (Cu–Sn, the film's atom first); contacts within 1.17 times their covalent radii and 0.7 Å of both atoms' shortest: Cu–Sn 2.2 per nm² at 2.58–2.73 Å, Al–Sn 6.5 per nm² at 2.71–2.99 Å, Cu–Sr 3.3 per nm² at 2.83–3.45 Å, Al–Sr 9.8 per nm² at 3.20–3.66 Å", "structure": {"cell_A": [[7.606, 6.034, 0.0], [-7.606, 6.034, 0.0], [0.0, 0.0, 38.4]], "symbols": "Sr Sn Sr Sn Sr Sn Sr Sn Sr Sn Sr Sn Sr Sn Sr Sn Sr Sn Sr Sn Sr Sn Sr Sn Sr Sn Sr Sn Sr Sn Sr Sn Sr Sn Sr Sn Al Cu Al Al Cu Al Al Cu Al Al Cu Al Al Cu Al Al Cu Al Al Cu Al Al Cu Al Al Cu Al Al Cu Al Al Cu Al Al Cu Al Al Cu Al Al Cu Al Al Cu Al Al Cu Al Al Cu Al Al Cu Al Al Cu Al Al Cu Al Al Cu Al Al Cu Al Al Cu Al Al Cu Al Al Cu Al Al Cu Al Al Cu Al Al Cu Al", "substrate_atoms": 36, "positions_from_the_learned_potential_A": [[2.54, 7.62, 6.62], [-5.07, 5.17, 6.63], [0.0, 10.38, 8.93], [-0.0, 6.89, 8.96], [2.54, 7.68, 11.26], [-5.07, 5.08, 11.26], [-0.03, 10.42, 13.52], [0.02, 6.99, 13.5], [2.53, 7.62, 15.88], [-5.11, 5.01, 15.74], [0.22, 10.29, 18.52], [-0.15, 7.01, 17.96], [-2.53, 7.62, 6.62], [5.07, 5.17, 6.63], [2.54, 4.35, 8.93], [-5.07, 6.89, 8.96], [-2.54, 7.68, 11.26], [5.07, 5.08, 11.26], [2.55, 4.4, 13.5], [-5.1, 6.95, 13.52], [-2.53, 7.72, 15.66], [5.04, 5.01, 15.81], [2.34, 4.35, 18.01], [-5.03, 7.02, 17.91], [0.0, 1.58, 6.62], [0.0, 5.17, 6.63], [-2.53, 4.35, 8.93], [5.07, 6.89, 8.96], [0.0, 1.64, 11.26], [0.0, 5.08, 11.26], [-2.55, 4.37, 13.47], [5.06, 6.96, 13.56], [0.03, 1.58, 15.81], [-0.02, 5.07, 15.69], [-2.54, 4.3, 17.7], [5.33, 6.86, 18.03], [0.65, 5.77, 31.78], [-1.07, 4.09, 31.58], [1.24, 3.06, 31.2], [2.67, 5.08, 30.01], [-2.67, 4.08, 29.66], [-0.39, 5.09, 29.29], [1.07, 3.12, 28.14], [3.41, 4.1, 27.78], [-1.87, 3.12, 27.46], [-0.44, 5.07, 26.26], [1.89, 4.12, 25.93], [0.42, 2.06, 25.59], [-1.93, 3.13, 24.46], [0.4, 4.11, 24.08], [2.72, 3.12, 23.73], [0.38, 2.02, 22.55], [-1.08, 4.14, 22.28], [1.18, 5.15, 21.83], [2.64, 3.09, 20.93], [-2.64, 4.04, 20.53], [-0.29, 3.14, 20.08], [-3.15, 2.75, 31.78], [2.73, 7.1, 31.58], [5.04, 6.08, 31.2], [-1.13, 2.07, 30.01], [1.13, 7.1, 29.66], [3.41, 8.11, 29.29], [4.88, 6.14, 28.14], [-0.39, 1.08, 27.78], [1.93, 6.14, 27.46], [3.36, 8.09, 26.26], [5.7, 7.13, 25.93], [4.23, 5.07, 25.59], [1.87, 6.14, 24.42], [4.17, 7.12, 24.08], [6.49, 6.14, 23.71], [4.15, 5.09, 22.51], [2.61, 7.13, 22.22], [-2.56, 2.05, 21.97], [6.42, 6.23, 20.68], [1.27, 7.09, 20.12], [3.66, 6.44, 20.12], [-3.15, 8.78, 31.78], [-4.87, 7.1, 31.58], [-2.57, 6.08, 31.2], [-1.13, 8.1, 30.01], [1.13, 1.06, 29.66], [-4.19, 8.11, 29.29], [-2.73, 6.14, 28.14], [-0.39, 7.12, 27.78], [-5.68, 6.14, 27.46], [-4.24, 8.09, 26.26], [-1.91, 7.13, 25.93], [-3.38, 5.07, 25.59], [-5.75, 6.13, 24.4], [-3.38, 7.13, 24.06], [-0.98, 6.26, 23.69], [-3.4, 5.04, 22.72], [-4.91, 7.06, 22.22], [-2.52, 8.05, 21.84], [-1.11, 6.05, 20.53], [1.14, 1.11, 20.22], [-4.29, 5.76, 20.21], [-6.95, 5.77, 31.78], [-1.07, 10.12, 31.58], [1.24, 9.09, 31.2], [-4.94, 5.08, 30.01], [4.94, 4.08, 29.66], [-0.39, 11.13, 29.29], [1.07, 9.16, 28.14], [-4.2, 4.1, 27.78], [-1.87, 9.16, 27.46], [-0.44, 11.11, 26.26], [1.89, 10.15, 25.93], [0.42, 8.09, 25.59], [-1.93, 9.19, 24.37], [0.35, 10.11, 24.02], [2.64, 9.12, 23.73], [0.33, 8.22, 22.18], [-1.18, 10.18, 22.08], [1.13, 11.13, 21.84], [2.7, 9.14, 20.73], [4.81, 4.13, 20.23], [-2.59, 7.98, 19.11]], "relaxed_positions_A": [[2.54, 7.62, 6.62], [-5.07, 5.17, 6.63], [0.0, 10.38, 8.93], [-0.0, 6.89, 8.96], [2.54, 7.68, 11.26], [-5.07, 5.08, 11.26], [-0.02, 10.41, 13.54], [0.03, 6.96, 13.51], [2.55, 7.61, 15.91], [-5.1, 5.04, 15.77], [0.22, 10.31, 18.55], [-0.13, 7.02, 18.0], [-2.53, 7.62, 6.62], [5.07, 5.17, 6.63], [2.54, 4.35, 8.93], [-5.07, 6.89, 8.96], [-2.54, 7.68, 11.26], [5.07, 5.08, 11.26], [2.55, 4.39, 13.51], [-5.09, 6.92, 13.53], [-2.51, 7.71, 15.7], [5.05, 5.0, 15.78], [2.39, 4.36, 18.03], [-5.01, 7.03, 17.94], [0.0, 1.58, 6.62], [0.0, 5.17, 6.63], [-2.53, 4.35, 8.93], [5.07, 6.89, 8.96], [0.0, 1.64, 11.26], [0.0, 5.08, 11.26], [-2.54, 4.37, 13.49], [5.06, 6.93, 13.57], [0.02, 1.59, 15.83], [0.01, 5.08, 15.73], [-2.53, 4.3, 17.75], [5.31, 6.84, 18.02], [0.64, 5.77, 31.79], [-1.08, 4.09, 31.6], [1.22, 3.06, 31.22], [2.65, 5.09, 30.03], [-2.68, 4.08, 29.68], [-0.4, 5.09, 29.31], [1.06, 3.13, 28.16], [3.4, 4.1, 27.8], [-1.89, 3.13, 27.47], [-0.45, 5.08, 26.28], [1.88, 4.12, 25.94], [0.41, 2.06, 25.61], [-1.93, 3.13, 24.49], [0.39, 4.13, 24.11], [2.71, 3.14, 23.75], [0.37, 2.03, 22.57], [-1.11, 4.14, 22.31], [1.17, 5.13, 21.86], [2.65, 3.11, 20.97], [-2.66, 4.07, 20.56], [-0.34, 3.12, 20.12], [-3.16, 2.75, 31.79], [2.72, 7.11, 31.6], [5.03, 6.08, 31.22], [-1.15, 2.07, 30.03], [1.12, 7.1, 29.68], [3.4, 8.11, 29.31], [4.86, 6.14, 28.16], [-0.41, 1.09, 27.8], [1.92, 6.14, 27.47], [3.35, 8.09, 26.28], [5.68, 7.14, 25.94], [4.21, 5.08, 25.61], [1.86, 6.16, 24.44], [4.17, 7.12, 24.1], [6.48, 6.14, 23.72], [4.16, 5.08, 22.53], [2.61, 7.12, 22.24], [-2.58, 2.06, 21.98], [6.43, 6.24, 20.73], [1.28, 7.07, 20.17], [3.7, 6.44, 20.16], [-3.16, 8.79, 31.79], [-4.89, 7.11, 31.6], [-2.58, 6.08, 31.22], [-1.15, 8.1, 30.03], [1.12, 1.07, 29.68], [-4.21, 8.11, 29.31], [-2.74, 6.14, 28.16], [-0.41, 7.12, 27.8], [-5.69, 6.14, 27.47], [-4.26, 8.09, 26.28], [-1.92, 7.14, 25.94], [-3.39, 5.08, 25.61], [-5.76, 6.15, 24.43], [-3.4, 7.15, 24.09], [-1.04, 6.25, 23.71], [-3.43, 5.05, 22.74], [-4.93, 7.08, 22.25], [-2.53, 8.06, 21.88], [-1.11, 6.06, 20.58], [1.14, 1.13, 20.24], [-4.27, 5.82, 20.26], [-6.97, 5.77, 31.79], [-1.08, 10.12, 31.6], [1.22, 9.1, 31.22], [-4.95, 5.09, 30.03], [4.92, 4.08, 29.68], [-0.4, 11.13, 29.31], [1.06, 9.16, 28.16], [-4.21, 4.1, 27.8], [-1.89, 9.16, 27.47], [-0.45, 11.11, 26.28], [1.88, 10.15, 25.94], [0.41, 8.09, 25.61], [-1.92, 9.2, 24.41], [0.35, 10.13, 24.06], [2.62, 9.12, 23.74], [0.33, 8.2, 22.25], [-1.17, 10.17, 22.12], [1.13, 11.15, 21.87], [2.67, 9.16, 20.81], [4.83, 4.13, 20.27], [-2.56, 7.99, 19.15]], "largest_force_eV_per_A": 0.017}, "notes_on_the_results": {"warnings": ["The joined cell has rearranged, moving an atom of Al in CuAl₂ by 2.7 Å, and another search could end elsewhere."]}, "run_times": ["structure search with the learned potential PET-MAD and D3 (120 atoms): 182 s on 16 vCPUs (AMD EPYC).", "r²SCAN+rVV10 relaxation of a slab in our DFT code, 3 runs (36 to 120 atoms): 40 to 204 s each on 16 vCPUs (AMD EPYC).", "r²SCAN+rVV10 single point of a slab in our DFT code, 3 runs (36 to 120 atoms): 31 to 205 s each on 16 vCPUs (AMD EPYC)."]}